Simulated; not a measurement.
{"series": "Al(hfac)I* → AlI* + hfac* (hfac is hexafluoroacetylacetonate, C5HO2F6), on the clean faces of conductors", "what_changes": "the face", "about": "These values are gathered from the members' own records, and the series may have further members that aren't given here. A pair of members is compared in the methods that have both. The methods disagree on it if two put it in opposite orders, each by more than any stated margin, and it's otherwise too close to tell if one is within that margin. Signs are counted likewise. A percentage is null where the mean size is within the margin. Agreement between methods doesn't show that they're right.", "quantities": [{"quantity": "the reaction's energy, in eV", "methods_and_checks": ["Plane-wave PAW DFT. rev-vdW-DF2 made the structures and vibrations, from starts that learned potentials proposed, and r²SCAN+rVV10, optB88-vdW and RPBE are single points on those structures. optB88-vdW is close kin to rev-vdW-DF2, so their agreement shows little, and RPBE has no dispersion, so it binds large fragments too weakly. A star marks what is adsorbed. Each fragment is alone in its cell on a clean face, where a film that grows is crowded and rough. Energies are electronic, with no zero-point energy unless they say so. Against 9 binding energies of H, O and small molecules on Ru, Rh and Ir, derived from measurements, the mean absolute error was 0.33 eV (29% of the mean size) in rev-vdW-DF2, 0.49 (43%) in r²SCAN+rVV10, 0.33 (29%) in optB88-vdW and 0.29 (25%) in RPBE. In rev-vdW-DF2, all of them were too strong. RPBE's error is mostly that of NH₃ and two alkanes, which it binds too weakly or not at all. In rev-vdW-DF2, 7 differences between them of over 0.2 eV (0.61 on average) were 25% off, and 100% had the right sign. So rev-vdW-DF2 missed our pass mark (0.2 eV and 25%, with differences under 50% off and 85% right in sign). Trends between faces are barely tested. No measured case had a halogen, a precursor or a large ligand, or was on Mo or a compound. In all 26 whole reactions that were checked against tabulated enthalpies (of metal halides, carbonyls and RuO₄), all four methods put the way from the gaseous precursor to the film too far uphill, by a mean 1.6 to 1.9 eV a molecule (47% to 57% of the mean size). Their spread doesn't show this error, and how it's shared among the steps is unknown."], "members": [{"member": "η₂-CuAl(001)", "rev-vdW-DF2": 0.86, "r²SCAN+rVV10": 1.22, "optB88-vdW": 0.83, "RPBE": 0.72}, {"member": "θ-CuAl₂(001)", "note": "hfac* moves an atom of the slab by 0.89 Å, so it doesn't simply lie on the face as that was cut.", "rev-vdW-DF2": 0.18, "r²SCAN+rVV10": 0.38, "optB88-vdW": 0.22, "RPBE": 0.14}, {"member": "θ-CuAl₂(101)", "note": "hfac* moves an atom of the slab by 0.81 Å, so it doesn't simply lie on the face as that was cut.", "rev-vdW-DF2": 0.78, "r²SCAN+rVV10": 0.74, "optB88-vdW": 0.9, "RPBE": 0.95}], "agreement": {"margin": 0.05, "all methods but RPBE": {"on_each_member's_sign": {"agree": 3, "disagree": 0}, "on_each_pair's_order": {"agree": 2, "disagree": 1}}, "all methods": {"on_each_member's_sign": {"agree": 3, "disagree": 0}, "on_each_pair's_order": {"agree": 2, "disagree": 1}}, "r²SCAN+rVV10 against rev-vdW-DF2": {"on_each_member's_sign": {"agree": 3, "disagree": 0}, "on_each_pair's_order": {"agree": 3, "disagree": 0}, "mean_difference": 0.173, "mean_absolute_difference_as_percent_of_the_mean_size": 33.0, "mean_absolute_difference_in_changes_between_members_as_percent_of_their_mean_size": 58.8}, "optB88-vdW against rev-vdW-DF2": {"on_each_member's_sign": {"agree": 3, "disagree": 0}, "on_each_pair's_order": {"agree": 2, "disagree": 1}, "mean_difference": 0.0433, "mean_absolute_difference_as_percent_of_the_mean_size": 10.4, "mean_absolute_difference_in_changes_between_members_as_percent_of_their_mean_size": 22.1}, "RPBE against rev-vdW-DF2": {"on_each_member's_sign": {"agree": 3, "disagree": 0}, "on_each_pair's_order": {"agree": 2, "disagree": 1}, "mean_difference": -0.00333, "mean_absolute_difference_as_percent_of_the_mean_size": 19.2, "mean_absolute_difference_in_changes_between_members_as_percent_of_their_mean_size": 45.6}}}, {"quantity": "the barrier, as the rise from the reactants to the highest of them, the top and the products, in eV", "methods_and_checks": ["Plane-wave PAW DFT. rev-vdW-DF2 made the structures and vibrations, from starts that learned potentials proposed, and r²SCAN+rVV10, optB88-vdW and RPBE are single points on those structures. optB88-vdW is close kin to rev-vdW-DF2, so their agreement shows little, and RPBE has no dispersion, so it binds large fragments too weakly. A star marks what is adsorbed. Each fragment is alone in its cell on a clean face, where a film that grows is crowded and rough. Energies are electronic, with no zero-point energy unless they say so. Against 15 barriers of small molecules on Ru, Rh, Ir and NiAl, derived from measurements (three are those of functionals that match molecular beams, one of them RPBE), the mean absolute error was 0.41 eV (46% of the mean size) in rev-vdW-DF2, 0.50 (55%) in r²SCAN+rVV10, 0.35 (39%) in optB88-vdW and 0.16 (18%) in RPBE. On average rev-vdW-DF2 put the 7 from the gas 0.56 eV (77%) too low, the 5 splittings on the surface 0.29 eV (31%) too low and the 3 recombinations 0.28 eV (22%) too high. In rev-vdW-DF2, 29 differences between them of over 0.2 eV (0.87 on average) were 58% off, and 86% had the right sign. So rev-vdW-DF2 missed our pass mark (0.2 eV and 25%, with differences under 50% off and 85% right in sign). RPBE met it. Trends between faces are barely tested. No measured case had a halogen, a precursor or a large ligand, or was on Mo or a silicide. In all 26 whole reactions that were checked against tabulated enthalpies (of metal halides, carbonyls and RuO₄), all four methods put the way from the gaseous precursor to the film too far uphill, by a mean 1.6 to 1.9 eV a molecule (47% to 57% of the mean size). Their spread doesn't show this error, and how it's shared among the steps is unknown."], "members": [{"member": "η₂-CuAl(001)", "rev-vdW-DF2": 1.64, "r²SCAN+rVV10": 1.97, "optB88-vdW": 1.6, "RPBE": 1.34}, {"member": "θ-CuAl₂(001)", "note": "hfac* moves an atom of the slab by 0.89 Å, so it doesn't simply lie on the face as that was cut. On a rigid slab the saddle has no imaginary mode, so its lowest one is left out of the rates.", "rev-vdW-DF2": 0.68, "r²SCAN+rVV10": 0.77, "optB88-vdW": 0.77, "RPBE": 0.75}, {"member": "θ-CuAl₂(101)", "note": "hfac* moves an atom of the slab by 0.81 Å, so it doesn't simply lie on the face as that was cut. The top moves an atom of the slab by 0.83 Å, so it doesn't simply lie on the face as that was cut.", "rev-vdW-DF2": 1.39, "r²SCAN+rVV10": 1.45, "optB88-vdW": 1.47, "RPBE": 1.27}], "agreement": {"margin": 0.05, "all methods but RPBE": {"on_each_member's_sign": {"agree": 3, "disagree": 0}, "on_each_pair's_order": {"agree": 3, "disagree": 0}}, "all methods": {"on_each_member's_sign": {"agree": 3, "disagree": 0}, "on_each_pair's_order": {"agree": 3, "disagree": 0}}, "r²SCAN+rVV10 against rev-vdW-DF2": {"on_each_member's_sign": {"agree": 3, "disagree": 0}, "on_each_pair's_order": {"agree": 3, "disagree": 0}, "mean_difference": 0.16, "mean_absolute_difference_as_percent_of_the_mean_size": 12.9, "mean_absolute_difference_in_changes_between_members_as_percent_of_their_mean_size": 28.1}, "optB88-vdW against rev-vdW-DF2": {"on_each_member's_sign": {"agree": 3, "disagree": 0}, "on_each_pair's_order": {"agree": 3, "disagree": 0}, "mean_difference": 0.0433, "mean_absolute_difference_as_percent_of_the_mean_size": 5.7, "mean_absolute_difference_in_changes_between_members_as_percent_of_their_mean_size": 13.5}, "RPBE against rev-vdW-DF2": {"on_each_member's_sign": {"agree": 3, "disagree": 0}, "on_each_pair's_order": {"agree": 3, "disagree": 0}, "mean_difference": -0.117, "mean_absolute_difference_as_percent_of_the_mean_size": 13.2, "mean_absolute_difference_in_changes_between_members_as_percent_of_their_mean_size": 38.5}}}]}